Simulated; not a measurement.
{"formula": "ZrTa2N4", "space_group": "Cmcm", "property": "relaxed structure and formation energy", "method": {"name": "r²SCAN", "program": "dft", "known_error": "On compounds other than oxides and halides in our tests, it missed measured formation enthalpies by 0.06 eV per atom and volumes by 1.6% on average. Its competing phases and elements may have used one too. Put on one zero, their energies agreed within 0.13 meV per atom in nine of ten, but about one magnetic run in fifty ended in another state."}, "notes": ["A learned potential took the relaxation's first steps, and DFT finished it. No distortion of lower symmetry was looked for, except any that an order of spins or orbitals brings, so the crystal may be unstable against one.", "The values with spin–orbit coupling rest on a further run, with no atom moved. All the others leave it out.", "The hull is built from a list of measured and predicted phases of these elements, in the same method. Most of those were relaxed by a learned potential and then loosely by DFT, which in a few left the potential's cell as it was.", "In our tests the cohesive energies of 22 transition metals missed by 0.4 eV per atom on average, and a compound carries its elements' errors in proportion.", "The states at the Fermi level are averaged over about 0.1 eV.", "A label such as N1 counts that element's sites, in the structure's order.", "The formation energy is relative to ω-Zr (lower in r²SCAN than its usual form), bcc Ta and N₂ molecules.", "Our list of phases has no other structure of this formula, so none was compared."], "values": {"formation_energy_eV_per_atom": -1.444, "energy_above_hull_meV_per_atom": 35, "cohesive_energy_eV_per_atom": 7.27, "band_gap_eV": 0.0, "states_at_fermi_level_per_eV_per_atom": 0.43, "unenhanced_sommerfeld_coefficient_mJ_per_K2_per_mol_of_atoms": 1.02, "density_g_per_cm3": 10.8, "volume_Å3_per_atom": 11.18, "magnetic_order": "none", "formation_energy_with_spin_orbit_eV_per_atom": -1.441, "band_gap_with_spin_orbit_eV": 0.0, "states_at_fermi_level_with_spin_orbit_per_eV_per_atom": 0.43, "dimensions_of_bonding": 3, "is_polar": false, "nearest_neighbours_Å": {"Ta–N": 2.05, "Zr–N": 2.22}, "neighbours": {"Zr": "8 N (2 at 2.22, 4 at 2.27 and 2 at 2.86 Å), 2 Zr at 3.03 Å and 10 Ta (2 at 3.09, 4 at 3.48 and 4 at 3.63 Å) [1 more N at 3.41 Å]", "Ta": "6 N at 2.05 to 2.19 Å, 6 Ta (5 at 2.97 to 3.24 and 1 at 3.66 Å) and 5 Zr (1 at 3.09, 2 at 3.48 and 2 at 3.63 Å) [TaN₆ octahedron, angles 84 to 96°]", "N1": "4 Ta at 2.12 Å and 2 Zr at 2.86 Å", "N2": "2 Ta at 2.05 Å and 2 Zr at 2.22 Å", "N3": "3 Ta (2 at 2.16 and 1 at 2.19 Å) and 2 Zr at 2.27 Å"}, "lowest_mixture_of_other_formulas": [{"formula": "Ta3N5", "space_group": "Cmcm", "share_of_atoms": 0.571, "formation_energy_eV_per_atom": -1.274, "structure_is_from": "the Materials Project"}, {"formula": "ZrN", "space_group": "P6_3/mmc", "share_of_atoms": 0.286, "formation_energy_eV_per_atom": -1.953, "structure_is_from": "our own calculations"}, {"formula": "TaN", "space_group": "P-62m", "share_of_atoms": 0.143, "formation_energy_eV_per_atom": -1.359, "structure_is_from": "the Materials Project"}], "energy_above_that_mixture_meV_per_atom": 35}, "structure": {"cell": {"a": 3.027, "b": 10.075, "c": 10.265}, "sites": [["Zr", "4c", 0, 0.1244, 0.25], ["Ta", "8f", 0, 0.3717, 0.0717], ["N", "4a", 0, 0, 0], ["N", "4c", 0, 0.4628, 0.25], ["N", "8f", 0, 0.2738, 0.6183]], "relaxed_in": "r²SCAN", "before_relaxation": {"source": "a calculated one from the Alexandria database", "space_group": "Cmcm", "cell": {"a": 3.051, "b": 10.144, "c": 10.315}, "sites": [["Zr", "4c", 0, 0.1247, 0.25], ["Ta", "8f", 0, 0.371, 0.0723], ["N", "4a", 0, 0, 0], ["N", "4c", 0, 0.4637, 0.25], ["N", "8f", 0, 0.273, 0.6186]]}}, "notes_on_the_results": {"notes": ["The ZrN in the mixture lies 16 meV per atom below a measured form, which is in space group Fm-3m (COD 1538058).", "No lower state came from starting with parallel or opposed spins."]}, "run_times": {"relaxation_and_ground_state": ["The learned potential PET-MAD, first guess at the structure, which DFT may not use (14 atoms): 20 s on 4 vCPUs (Intel Xeon).", "r²SCAN single point, 8 runs: from 8 s (14 atoms, 80 k-points, spin-polarised) to 40 s (14 atoms, 192 k-points, spin-polarised, light settings) on 4 vCPUs, summing to 3.0 min.", "r²SCAN single point, 3 runs: from 5 s (14 atoms, 640 k-points) to 9 s (28 atoms, 96 k-points, spin-polarised, light settings) on 16 vCPUs, summing to 20 s.", "r²SCAN relaxation (14 atoms, 240 k-points, 7 steps): 9 s on 16 vCPUs (AMD EPYC).", "r²SCAN relaxation (14 atoms, 640 k-points, 6 steps): 4 s on one H100 GPU.", "r²SCAN single point with band energies (14 atoms, 324 k-points, bands at 274 k-points): 3 s on one H100 GPU.", "r²SCAN single point with density of states (14 atoms, 180 k-points, 1,440-point k-mesh for the density of states): 31 s on 4 vCPUs (Intel Xeon 6975P-C).", "r²SCAN+SOC single point with density of states (14 atoms, 180 k-points, 1,440-point k-mesh for the density of states): 23 s on 16 vCPUs (AMD EPYC).", "Together these used 29 vCPU-minutes and 7 s of an H100."]}}